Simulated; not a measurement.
{"step": "RuF5* + SiH3* → RuF4* + SiH3F*", "face": "Ru(0001)", "about": "Part of a network of reactions for the thermal atomic layer deposition of Ru on itself. The slab was cut from the crystal at rev-vdW-DF2's lattice (a = 2.711, c = 4.276 Å), and is 6.4 Å thick, with its lowest 50% of atoms held. In rev-vdW-DF2's tests of this slab with Cl, CO and an adatom, a finer k-mesh than the energies' moved an energy of adsorption by up to 0.01 eV (0.5%), a wider cell (where the site was the same) by 0.01 eV (0.6%), and more held layers by 0.07 eV (3.3%), where the percentages are of those energies' mean size.", "method": "Plane-wave PAW DFT in our DFT code. rev-vdW-DF2 made the structures and vibrations, from starts that learned potentials proposed, and r²SCAN+rVV10, optB88-vdW and RPBE are single points on those structures. optB88-vdW is close kin to rev-vdW-DF2, so their agreement shows little, and RPBE has no dispersion, so it binds large fragments too weakly. A star marks what is adsorbed. Each fragment is alone in its cell on a clean face, where a film that grows is crowded and rough. Energies are electronic, with no zero-point energy unless they say so. The slab is Ru64, with its lowest 32 atoms held, in a cell of 1.02 nm² by 22.5 Å, with a dipole correction. Its k-mesh is 2×2 shifted for structures and 3×3 shifted for energies, which are extrapolated from a Gaussian smearing of 0.2 eV. Each energy had a search for lower electronic states. rev-vdW-DF2's also tested for a magnet, and the other methods have spin only where it found one. Wavenumbers are with the slab held still, so by the reduced mass the stretch of a bond to one of its atoms is too low, by up to about half where that atom is much the lighter. Reactants and products are each at their lowest found, and apart, from runs that aren't among those timed here. For a metal complex that any cycle doses, a whole silane, H2, O2, O3 and N2O, that is only among the forms in which it lands from the gas. Atoms count as bonded within 1.22 times the sum of their covalent radii plus 0.1 Å, and hollows of different stacking aren't told apart.", "search": "The learned potential PET-MAD began 18 scans and 40 guesses with the bonds half made, and refined the lowest, which it also tried at 24 other places. Another learned potential climbed from 32 copies of the lowest tops. DFT tried 3 of the lowest paths, and a lower one may exist. Moves between sites and conformers are taken to be faster than the step. One calculator jumped between all these structures, which is the likely cause of any warning on its trajectory's energy.", "known_errors": ["Against 15 barriers of small molecules on Ru, Rh, Ir and NiAl, derived from measurements (three are those of functionals that match molecular beams, one of them RPBE), the mean absolute error was 0.41 eV (46% of the mean size) in rev-vdW-DF2, 0.50 (55%) in r²SCAN+rVV10, 0.35 (39%) in optB88-vdW and 0.16 (18%) in RPBE. On average rev-vdW-DF2 put the 7 from the gas 0.56 eV (77%) too low, the 5 splittings on the surface 0.29 eV (31%) too low and the 3 recombinations 0.28 eV (22%) too high. In rev-vdW-DF2, 29 differences between them of over 0.2 eV (0.87 on average) were 58% off, and 86% had the right sign. So rev-vdW-DF2 missed our pass mark (0.2 eV and 25%, with differences under 50% off and 85% right in sign). RPBE met it. Trends between faces are barely tested. No measured case had a halogen, a precursor or a large ligand, or was on Mo or a silicide.", "In all 26 whole reactions that were checked against tabulated enthalpies (of metal halides, carbonyls and RuO₄), all four methods put the way from the gaseous precursor to the film too far uphill, by a mean 1.6 to 1.9 eV a molecule (47% to 57% of the mean size). Their spread doesn't show this error, and how it's shared among the steps is unknown.", "A random 162 steps were searched again on PET-MAD alone, about three times as hard and from another seed. In rev-vdW-DF2 its top was over 0.1 eV lower (about 14% of a typical barrier) in 24, and that much higher in 11. Only 10 of the lower ones were converged saddles that lead to the products, and those were at most 0.5 eV lower.", "As a test of the program alone, VASP made r²SCAN+rVV10 single points on the same structures for 1099 steps of smaller fragments without spin. Its barriers differed from our DFT code's by a mean 0.004 eV (0.6% of their mean size), and by at most 0.03."], "outcome": "The top is a saddle that was converged on DFT's forces, with a negative curvature along its mode. DFT relaxations from its two sides gave the structures before and after it. Those could stop at 0.05 eV/Å, so either may be a shelf and no true minimum.", "top_above_the_reactants_eV": {"rev-vdW-DF2": 0.87, "r²SCAN+rVV10": 1.02, "optB88-vdW": 0.8, "RPBE": 1.15, "range": "0.35 eV, 36% of their mean size (0.22 eV without RPBE)"}, "rates": {"about": "By transition-state theory, at kT/h over the highest in free energy of the top and the two sides, with no tunnelling, diffusion or count of equivalent paths. Where two fragments meet, a constant is per site, and is to be multiplied by both coverages. The adsorbate's atoms vibrate harmonically on a rigid slab, with imaginary modes and those under 50 cm⁻¹ raised to that, which understates the entropy of what is loosely bound.", "°C": [200, 300, 400], "forward": {"rev-vdW-DF2_zero_point_change_to_the_top_eV": 0.01, "rev-vdW-DF2_prefactor_over_the_top_at_300_°C_per_s": "2.0e+12", "log10_rate_constant_per_s": {"rev-vdW-DF2": [3.0, 4.6, 5.8], "r²SCAN+rVV10": [1.4, 3.3, 4.6], "optB88-vdW": [3.7, 5.2, 6.2], "RPBE": [-0.1, 2.1, 3.6], "range": [3.8, 3.1, 2.6], "range_without_RPBE": [2.3, 1.9, 1.6]}}}, "in_rev-vdW-DF2": {"apart": {"RuF5*": "Ru to 3 Ru; F to 1 Ru (×4)", "SiH3*": "Si to 3 Ru; H to 1 Ru (×2)", "RuF4*": "Ru to 1 Ru; F to 1 Ru (×4)"}, "along_the_path": {"before": {"eV_against_the_top_on_the_structures_mesh": -0.69, "parting_Ru1–F4_Å": 1.89, "forming_F4–Si7_Å": 4.75, "bonded": "Ru to 3 Ru; F to 1 Ru (×4); Si to 3 Ru; H to 1 Ru (×2)"}, "top": {"eV_against_the_top_on_the_structures_mesh": 0.0, "parting_Ru1–F4_Å": 1.91, "forming_F4–Si7_Å": 2.4, "bonded": "Ru to 1 Ru; F to 1 Ru (×4); Si to 3 Ru; H to 1 Ru (×2)"}, "after": {"eV_against_the_top_on_the_structures_mesh": -2.28, "parting_Ru1–F4_Å": 4.77, "forming_F4–Si7_Å": 1.6, "bonded": "Ru to 3 Ru; F to 1 Ru (×4); Si to 3 Ru; H to 3 Ru; H to 1 Ru (×2)"}}, "at_the_top": {"bonds_to_the_slab_Å": {"Ru1–Ru(s)": [2.44], "F2–Ru(s)": [2.18], "F3–Ru(s)": [2.18], "F5–Ru(s)": [2.11], "F6–Ru(s)": [2.11], "Si7–Ru(s)": [2.38, 2.38, 2.46], "H9–Ru(s)": [1.7], "H10–Ru(s)": [1.7]}, "own_bonds_Å": {"Ru1–F2": 2.09, "Ru1–F3": 2.09, "Ru1–F4": 1.91, "Ru1–F5": 2.04, "Ru1–F6": 2.04, "Si7–H8": 1.48, "Si7–H9": 1.78, "Si7–H10": 1.79}, "bader_charge_e": -1.11, "bader_charges_e": {"Ru1": 1.42, "F2": -0.6, "F3": -0.6, "F4": -0.59, "F5": -0.59, "F6": -0.59, "Si7": 1.66}, "work_function_eV": {"clean": 5.3, "with_it": 5.56}, "d_band_centre_of_the_bonded_atoms_when_clean_eV": -1.46, "largest_move_of_a_slab_atom_Å": 0.1, "wavenumbers_cm-1": "143i 77 87 92 126 145 175 203 213 239 245 298 303 305 314 314 331 358 368 377 453 491 497 582 629 820 845 1701 1705 2179", "structure_Å": "Ru1 0.00 0.00 2.31; F2 -1.99 0.61 2.13; F3 1.99 0.61 2.12; F4 0.00 1.72 3.15; F5 1.20 -1.63 2.10; F6 -1.21 -1.63 2.09; Si7 0.00 3.71 1.82; H8 0.00 4.19 3.22; H9 -1.63 2.98 1.73; H10 1.62 2.97 1.72; Ru(s) 0.00 0.60 -0.05; Ru(s) -2.70 0.62 0.06; Ru(s) 2.69 0.62 0.06; Ru(s) 1.37 -1.76 0.00; Ru(s) -1.38 -1.77 0.00; Ru(s) 1.41 2.97 0.04; Ru(s) 0.00 5.41 0.04; Ru(s) -1.41 2.97 0.04"}}, "notes": ["SiH3F* has no energy, as it relaxed to SiHF* + 2 H*.", "Past the top further bonds part, to give RuF4* + SiH2F* + H*, so the path doesn't end at the equation's products, and any backward rate follows only from detailed balance."], "run_times": ["a search for a fragment's poses with the learned potential PET-MAD (70 atoms): 633 s on 16 vCPUs (AMD EPYC).", "a search for a step's saddles with the learned potential PET-MAD (74 atoms): 880 s on 16 vCPUs (AMD EPYC).", "rev-vdW-DF2 search for a saddle and its ends in our DFT code, with the learned potential PET-MAD choosing the steps, 2 runs (74 atoms): 559 to 5,546 s each on 16 vCPUs (AMD EPYC, Intel Xeon).", "rev-vdW-DF2 relaxation of a slab in our DFT code (64 atoms): 29 s on 16 vCPUs (AMD EPYC).", "rev-vdW-DF2 single point on a slab in our DFT code, with a search for lower electronic states, 3 runs (64 to 74 atoms): 16 to 310 s each on 16 vCPUs (AMD EPYC).", "r²SCAN+rVV10 single point on a slab in our DFT code, with a search for lower electronic states, 2 runs (64 to 74 atoms): 130 to 229 s each on 16 vCPUs (AMD EPYC).", "optB88-vdW single point on a slab in our DFT code, with a search for lower electronic states, 2 runs (64 to 74 atoms): 32 to 49 s each on 16 vCPUs (AMD EPYC).", "RPBE single point on a slab in our DFT code, with a search for lower electronic states, 2 runs (64 to 74 atoms): 24 to 55 s each on 16 vCPUs (AMD EPYC).", "searches for saddles and their ends with a learned potential, and not DFT (74 atoms): 40 s on one shared H100.", "rev-vdW-DF2 force constants of an adsorbate by finite differences in our DFT code, 2 runs (74 atoms): 386 to 1,027 s each on 16 vCPUs (AMD EPYC, Intel Xeon)."]}